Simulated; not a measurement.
{"formula": "YPd4Ag", "space_group": "F-43m", "property": "electric field gradients and quadrupole couplings", "method": {"name": "r²SCAN", "program": "our DFT code", "known_error": "In our tests on 74 crystals, 83 quadrupole couplings of various elements lay typically 10% from the measured ones, and within 25% four times in five, though small ones can be far off."}, "notes": ["The gradients are for atoms at rest. Vzz is the tensor's principal value of largest size. A coupling is the size of eQVzz/h, for the isotope's tabulated quadrupole moment Q (Stone, IAEA, INDC(NDS)-0833, 2021).", "The gradient at Pd is what is left of large parts that cancel. In our repeats of gradients over 0.3 × 10²¹ V/m² that passed our other checks, our DFT code's and VASP's sizes differed by over a quarter at 3 of 36 sites of Pd and 12 of 55 of Pt."], "values": {"sites": {"Y": {"Vzz_1e21_V_per_m2": 0.0}, "Pd": {"Vzz_1e21_V_per_m2": -5.1, "asymmetry": 0.0, "Vzz_axis": "along ⟨111⟩", "isotope": "105Pd", "quadrupole_coupling_size_MHz": 81.3, "highest_NQR_line_MHz": 24.4}, "Ag": {"Vzz_1e21_V_per_m2": 0.0}}}, "structure": {"cell": {"a": 7.484}, "sites": [["Y", "4a", 0, 0, 0], ["Pd", "16e", 0.6246, 0.6246, 0.6246], ["Ag", "4c", 0.25, 0.25, 0.25]], "relaxed_in": "r²SCAN", "starting_structure": "a calculated one from the Alexandria database"}, "ground_state": {"method": "r²SCAN", "program": "our DFT code", "energy_above_hull_meV_per_atom": 56, "magnetic_order": "none"}, "notes_on_the_results": {"notes": ["Among the atoms of Pd, Vzz lies along 4 different directions.", "By Löwdin's projections, Pd's d orbitals hold 9.34 electrons, and dxy + dx²−y² − (dxz + dyz)/2 − dz² is +0.10, with z along the axis of Vzz. These counts move charge from anions to cations, so they compare only between sites with like neighbours, and to about 0.03 electron. A positive imbalance makes Vzz more positive, but uneven p orbitals, which aren't counted, often outweigh it."]}, "run_times": {"this_property": ["Our DFT code, r²SCAN single point with electric field gradients, 2 runs (6 atoms): 13 s (12×12×12 k-mesh) and 22 s (16×16×16 k-mesh) on 4 vCPUs (AMD EPYC).", "Our DFT code, r²SCAN single point (6 atoms, 1,024 k-points): 12 s on 4 vCPUs (AMD EPYC).", "Together these used 3.1 vCPU-minutes."]}}